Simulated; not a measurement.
{"formula": "CoSe", "space_group": "P-3m1", "property": "effective masses", "method": {"name": "r²SCAN+rVV10 without spin–orbit coupling or phonons, as the bare bands' conductivity masses, averaged over each edge's carriers at 300 K", "program": "The DFT code and BoltzTraP2 26.3.1", "known_error": "We have no test on magnets or on bands as narrow as its holes', whose masses depend strongly on the functional, and whose real carriers often hop as small polarons."}, "notes": ["A carrier's mass is the harmonic mean over directions.", "The distance to the next band is the least at one k-point, among the states within 0.1 eV of the edge.", "The masses are averaged over magnetic domains.", "The moments are held in their order, which a real crystal may have lost at 300 K. Another order, even of nearly the same energy, can halve or double a heavy mass.", "The magnetic cell is 4 times as large as the crystal's primitive cell. That folds the bands, so the next band can be the same one, brought from another wavevector.", "The remaining notes are on the crystal's structure and ground state.", "r²SCAN's large moments can open a gap in a chalcogenide or pnictide of Fe, Co or Ni that is really a metal, as FeSe is, though a real gap may also be over twice as wide.", "r²SCAN+rVV10 can choose the wrong magnetic order, or give one to a crystal that really has none.", "r²SCAN puts the magnetic metals Cr, Fe and Co too low in energy beside many of their compounds, so this crystal's energy above the hull may be too high."], "caution": "Some of these results are doubtful; see the notes after them.", "values": {"electron_mass_mₑ": 2.4, "electron_masses_by_direction_mₑ": {"in the ab plane": 2.4, "along c": 2.4}, "electron_density_of_states_mass_mₑ": 2.8, "effective_density_of_conduction_states_at_300_K_per_cm3": 1.2e+20, "distance_to_the_next_conduction_band_of_its_spin_eV": 0.05, "hole_mass_mₑ": 4.7, "hole_masses_by_direction_mₑ": {"in the ab plane": 3.6, "along c": 14}, "hole_density_of_states_mass_mₑ": 8.8, "effective_density_of_valence_states_at_300_K_per_cm3": 6.5e+20, "distance_to_the_next_valence_band_of_its_spin_eV": 0.0}, "structure": {"cell": {"a": 3.86, "c": 6.422}, "sites": [["Co", "2d", "1/3", "2/3", 0.1248], ["Se", "2d", "1/3", "2/3", 0.7489]], "relaxed_in": "r²SCAN+rVV10", "starting_structure": "a calculated one from the Alexandria database"}, "ground_state": {"method": "r²SCAN+rVV10", "program": "dft", "energy_above_hull_meV_per_atom": 100, "magnetic_order": "antiferromagnetic", "kind_of_order_is_decided_in_this_method": false}, "notes_on_the_results": {"notes": ["The gap of these bands, 0.41 eV, is well under HSE06's, 1.99, but HSE06 can overstate the gaps of such compounds, so either may be the nearer.", "The real crystal may be a metal, without these band edges.", "The remaining notes are on the crystal's structure and ground state.", "Another structure of this formula, one built by analogy with a form of MnSe, in space group F-43m, lies 67 meV per atom below the crystal.", "Another structure of this formula, one from the Materials Project in space group P6_3/mmc, lies 33 meV per atom below the crystal.", "The magnetic order is undecided, since the states that were compared may fill their orbitals differently.", "In its magnetic order, a distortion strains the crystal by up to 0.3% and shifts atoms by up to 0.07 Å, which is averaged out in the structure that is given."]}, "run_times": {"this_property": ["r²SCAN+rVV10 single point with band energies, 6 runs (16 atoms, 1,152 k-points, spin-polarised): from 2.6 min (bands at 53 k-points) to 7.8 min (bands at 320 k-points) on 16 vCPUs (Intel Xeon), summing to 28 min.", "BoltzTraP2, band interpolation and Boltzmann transport (16 atoms, 16 bands, 594 irreducible k-points): 26 s on 4 vCPUs (AMD EPYC).", "Together these used 7.4 vCPU-hours."]}}